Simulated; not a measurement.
{"material": "amorphous B₀.₉Al₀.₁O₁.₅ on monolayer WS₂", "family": "amorphous insulators on monolayer channels", "design": {"channel": "WS2", "host": "B", "guest": "Al", "share": 0.1, "nitrogen": 0}, "what": "one cell of amorphous B₀.₉Al₀.₁O₁.₅", "formula": "Al5B47O78", "method": "Quenched from the melt with the learned potential PET-MAD, which also gave the vibrations, and relaxed with its cell in r²SCAN (our DFT code). The gap with vibrations is from one snapshot, so its difference from the gap at rest is noisy. A gap is at Γ. It passes over one filled level for every 20 anions, and up to as many empty ones that are spread over fewer than ten atoms. The optical permittivity is from r²SCAN in VASP.", "check_against_measurements": {"summary": "This method failed its check, against 20 barriers for holes by photoemission on MoS₂ and WS₂ of one or more layers. A change of insulator was 1.31 eV off (root mean square), where 0.5 was allowed and predicting no change gives 1.28. The values were 1.0 eV off, and the worst, one each of TiO₂ and ZnO, 2.5 eV. Three changes of channel on silica were 0.95 eV off, against 0.57. Six conduction edges by internal photoemission were from 0.4 eV too low to 1.4 eV too high. These figures are from before hydrogen was tethered to the anions in the melt. The channel's gap, which the barrier for electrons subtracts, is unchecked, as are the density, the permittivity and the bonds.", "properties": {}}, "caveats": ["By our own rule, a cell is partly crystallised if its cations' strongest Bragg peak is over half a perfect crystal's. Glassy ones have 0.15 to 0.4 of it, and some lie between.", "The hybrid's gaps of these glasses can miss those of real films by about 2 eV either way. Silica's is 9.9 eV against a measured 8.9 (Afanas'ev and Stesmans, 2000)."], "quench_ps": 14.1, "partly_crystallised": false, "density_g_cm3": 1.519, "optical_permittivity_zz": 1.925, "gap_ev": {"r2scan": 6.078, "hse06": 7.13, "dielectric_dependent_pbe0": 10.575, "dielectric_dependent_pbe0_with_vibrations": 10.049}, "cations": {"Al": {"anions_around": 4.4, "median_bond_angstrom": 1.766}, "B": {"anions_around": 3.043, "median_bond_angstrom": 1.365}}, "largest_force_left_ev_angstrom": 0.046, "structure_from_learned_potential": {"lattice_angstrom": [[12.519, 0.0, 0.0], [0.0, 12.519, 0.0], [0.0, 0.0, 12.519]], "sites_fractional": [["O", 0.4058, 0.9805, 0.3143], ["B", 0.0019, 0.933, 0.9045], ["B", 0.1427, 0.7747, 0.5883], ["O", 0.2983, 0.1307, 0.5749], ["O", 0.0102, 0.8286, 0.9244], ["O", 0.5778, 0.4342, 0.069], ["O", 0.6302, 0.1324, 0.9127], ["O", 0.5586, 0.0028, 0.0319], ["B", 0.6767, 0.2155, 0.1747], ["O", 0.4562, 0.0375, 0.5458], ["B", 0.9404, 0.013, 0.2488], ["O", 0.4149, 0.4899, 0.7031], ["O", 0.4696, 0.6118, 0.4409], ["B", 0.0303, 0.7102, 0.1611], ["O", 0.9356, 0.6417, 0.4245], ["O", 0.0955, 0.7912, 0.1343], ["O", 0.7904, 0.9558, 0.4866], ["O", 0.3939, 0.5018, 0.0722], ["B", 0.2152, 0.3569, 0.0227], ["O", 0.1307, 0.2111, 0.5451], ["O", 0.9612, 0.6216, 0.8464], ["O", 0.2681, 0.6637, 0.3143], ["B", 0.947, 0.6305, 0.3188], ["O", 0.6317, 0.52, 0.4775], ["O", 0.0433, 0.3272, 0.6607], ["B", 0.9063, 0.546, 0.7938], ["O", 0.5917, 0.1564, 0.1402], ["O", 0.5641, 0.6402, 0.8142], ["B", 0.0236, 0.4066, 0.7336], ["B", 0.6984, 0.6052, 0.4669], ["B", 0.8848, 0.9836, 0.4399], ["B", 0.354, 0.0347, 0.5763], ["O", 0.5045, 0.8451, 0.7286], ["O", 0.9467, 0.0965, 0.18], ["B", 0.8822, 0.2596, 0.9845], ["O", 0.6626, 0.3219, 0.1917], ["B", 0.5782, 0.0388, 0.9308], ["B", 0.461, 0.7666, 0.6732], ["O", 0.9049, 0.9855, 0.9007], ["B", 0.2118, 0.9509, 0.6749], ["O", 0.7842, 0.2216, 0.9548], ["O", 0.573, 0.9907, 0.4035], ["B", 0.5231, 0.5245, 0.4841], ["B", 0.9745, 0.7063, 0.5046], ["B", 0.0996, 0.313, 0.5702], ["O", 0.2049, 0.6795, 0.7869], ["O", 0.714, 0.658, 0.9288], ["B", 0.5505, 0.9989, 0.5104], ["O", 0.4843, 0.7498, 0.5698], ["B", 0.8715, 0.0298, 0.8061], ["O", 0.0906, 0.9951, 0.8847], ["O", 0.235, 0.5424, 0.4556], ["O", 0.0303, 0.6697, 0.2625], ["B", 0.5148, 0.9884, 0.3119], ["O", 0.919, 0.0041, 0.7122], ["B", 0.3444, 0.494, 0.9609], ["B", 0.2677, 0.5601, 0.3526], ["B", 0.4903, 0.4702, 0.0217], ["B", 0.7732, 0.5661, 0.9165], ["B", 0.7954, 0.74, 0.5773], ["O", 0.9512, 0.484, 0.7134], ["B", 0.3907, 0.4512, 0.6074], ["O", 0.2603, 0.3348, 0.1172], ["O", 0.7849, 0.0965, 0.8082], ["O", 0.1414, 0.9725, 0.1161], ["O", 0.9477, 0.3024, 0.9094], ["O", 0.1179, 0.8709, 0.6371], ["O", 0.2611, 0.9613, 0.9659], ["O", 0.4773, 0.3652, 0.2164], ["B", 0.313, 0.7592, 0.3334], ["B", 0.1913, 0.1344, 0.5894], ["O", 0.7224, 0.6651, 0.1749], ["O", 0.7093, 0.6544, 0.3682], ["O", 0.1526, 0.6439, 0.964], ["O", 0.2919, 0.4794, 0.2881], ["Al", 0.3506, 0.4136, 0.1856], ["O", 0.1428, 0.0507, 0.6474], ["O", 0.2852, 0.8423, 0.2665], ["O", 0.8005, 0.5278, 0.8173], ["O", 0.4669, 0.444, 0.5275], ["O", 0.265, 0.4217, 0.9477], ["O", 0.2399, 0.7305, 0.6102], ["O", 0.9792, 0.9827, 0.4917], ["O", 0.9091, 0.2545, 0.0898], ["O", 0.3842, 0.6992, 0.727], ["B", 0.275, 0.7037, 0.7085], ["O", 0.3016, 0.9441, 0.6076], ["B", 0.7529, 0.6376, 0.2727], ["O", 0.3276, 0.9759, 0.1409], ["B", 0.5692, 0.3724, 0.1635], ["B", 0.7205, 0.9196, 0.5594], ["O", 0.3851, 0.7784, 0.4141], ["O", 0.0803, 0.725, 0.5152], ["Al", 0.8337, 0.6079, 0.1096], ["O", 0.7725, 0.1663, 0.1935], ["O", 0.7496, 0.644, 0.5532], ["O", 0.6284, 0.9736, 0.5817], ["O", 0.5434, 0.9805, 0.8458], ["O", 0.1161, 0.3179, 0.9963], ["B", 0.3397, 0.9338, 0.241], ["B", 0.0782, 0.8973, 0.1595], ["Al", 0.0167, 0.979, 0.6226], ["O", 0.8155, 0.522, 0.0064], ["B", 0.2424, 0.9679, 0.0729], ["O", 0.6218, 0.8111, 0.876], ["Al", 0.0235, 0.6946, 0.9431], ["B", 0.1946, 0.9632, 0.8781], ["B", 0.225, 0.6394, 0.8879], ["O", 0.9623, 0.6696, 0.0816], ["O", 0.3278, 0.5948, 0.9024], ["O", 0.5678, 0.9852, 0.217], ["B", 0.8741, 0.1749, 0.1565], ["B", 0.5737, 0.049, 0.1293], ["O", 0.8604, 0.5859, 0.2611], ["O", 0.2388, 0.937, 0.7824], ["B", 0.0506, 0.3409, 0.9134], ["O", 0.1234, 0.3963, 0.5025], ["B", 0.6321, 0.7018, 0.8696], ["O", 0.4611, 0.4709, 0.9152], ["B", 0.2182, 0.4499, 0.5112], ["O", 0.2889, 0.4144, 0.5862], ["Al", 0.4449, 0.5738, 0.8061], ["B", 0.5556, 0.8769, 0.8192], ["O", 0.995, 0.9194, 0.2265], ["O", 0.8774, 0.0162, 0.3361], ["B", 0.7355, 0.1495, 0.8901], ["B", 0.4433, 0.7109, 0.4757], ["O", 0.7325, 0.822, 0.609], ["O", 0.9046, 0.7528, 0.574], ["O", 0.0802, 0.4018, 0.8278]]}, "structure_after_r2scan": {"lattice_angstrom": [[12.19, 0.149, -0.286], [0.149, 13.468, -0.266], [-0.286, -0.266, 12.608]], "sites_fractional": [["O", 0.3957, 0.903, 0.304], ["B", 0.9783, 0.8939, 0.8855], ["B", 0.1503, 0.7912, 0.6047], ["O", 0.272, 0.1405, 0.5768], ["O", 0.9696, 0.7989, 0.9074], ["O", 0.5795, 0.4088, 0.0385], ["O", 0.652, 0.1087, 0.9227], ["O", 0.5837, 0.9794, 0.0205], ["B", 0.6806, 0.1788, 0.1308], ["O", 0.4241, 0.0576, 0.5069], ["B", 0.9552, 0.0477, 0.2462], ["O", 0.4094, 0.5407, 0.7122], ["O", 0.4716, 0.6083, 0.4743], ["B", 0.0005, 0.7394, 0.1639], ["O", 0.939, 0.6702, 0.4308], ["O", 0.0564, 0.8149, 0.1281], ["O", 0.7851, 0.0361, 0.4688], ["O", 0.4035, 0.4949, 0.0763], ["B", 0.2066, 0.3791, 0.0154], ["O", 0.0991, 0.2204, 0.6124], ["O", 0.9531, 0.5887, 0.8743], ["O", 0.265, 0.6117, 0.3261], ["B", 0.9363, 0.6659, 0.3243], ["O", 0.6571, 0.5648, 0.5208], ["O", 0.046, 0.3902, 0.616], ["B", 0.8906, 0.5219, 0.8185], ["O", 0.5925, 0.1206, 0.1448], ["O", 0.5689, 0.6354, 0.8773], ["B", 0.0141, 0.4146, 0.7161], ["B", 0.704, 0.646, 0.4828], ["B", 0.8892, 0.037, 0.4309], ["B", 0.3346, 0.0534, 0.5647], ["O", 0.5624, 0.8112, 0.7408], ["O", 0.9694, 0.1143, 0.1697], ["B", 0.8747, 0.2669, 0.954], ["O", 0.6697, 0.2793, 0.1271], ["B", 0.6213, 0.0124, 0.9287], ["B", 0.4758, 0.7634, 0.6975], ["O", 0.8873, 0.9575, 0.8813], ["B", 0.2126, 0.9664, 0.6748], ["O", 0.7727, 0.2389, 0.9162], ["O", 0.5405, 0.0055, 0.3685], ["B", 0.5482, 0.546, 0.5244], ["B", 0.9806, 0.7383, 0.5053], ["B", 0.1133, 0.3157, 0.579], ["O", 0.2136, 0.7159, 0.8221], ["O", 0.7398, 0.6409, 0.9722], ["B", 0.5237, 0.0261, 0.4744], ["O", 0.464, 0.7481, 0.5925], ["B", 0.8656, 0.0143, 0.7944], ["O", 0.0758, 0.9364, 0.8619], ["O", 0.2534, 0.4948, 0.4594], ["O", 0.0052, 0.7202, 0.2696], ["B", 0.4824, 0.9623, 0.2854], ["O", 0.9069, 0.9883, 0.6994], ["B", 0.3364, 0.5089, 0.9707], ["B", 0.2883, 0.5171, 0.3619], ["B", 0.4883, 0.4587, 0.0112], ["B", 0.7787, 0.5383, 0.9546], ["B", 0.798, 0.8034, 0.5438], ["O", 0.9241, 0.4747, 0.7269], ["B", 0.4179, 0.4734, 0.6318], ["O", 0.2594, 0.3501, 0.1046], ["O", 0.8009, 0.0977, 0.804], ["O", 0.1429, 0.9648, 0.1114], ["O", 0.9337, 0.3254, 0.8933], ["O", 0.1224, 0.8889, 0.6277], ["O", 0.2491, 0.9177, 0.9601], ["O", 0.4909, 0.3348, 0.1794], ["B", 0.2974, 0.7058, 0.344], ["B", 0.17, 0.1419, 0.6147], ["O", 0.6941, 0.6627, 0.184], ["O", 0.6959, 0.6634, 0.3759], ["O", 0.1443, 0.6601, 0.9803], ["O", 0.3393, 0.45, 0.2999], ["Al", 0.3676, 0.4015, 0.1779], ["O", 0.133, 0.0556, 0.6607], ["O", 0.2747, 0.77, 0.2633], ["O", 0.7878, 0.5011, 0.854], ["O", 0.5128, 0.4675, 0.575], ["O", 0.2439, 0.4553, 0.9557], ["O", 0.2462, 0.7538, 0.6467], ["O", 0.9808, 0.0122, 0.4877], ["O", 0.9195, 0.2324, 0.0469], ["O", 0.3972, 0.7274, 0.768], ["B", 0.284, 0.7338, 0.7455], ["O", 0.3012, 0.9687, 0.6073], ["B", 0.7376, 0.6477, 0.2808], ["O", 0.3126, 0.8778, 0.1299], ["B", 0.5777, 0.3386, 0.1198], ["B", 0.7132, 0.9812, 0.517], ["O", 0.3494, 0.7413, 0.4369], ["O", 0.0878, 0.732, 0.5375], ["Al", 0.8097, 0.6222, 0.1119], ["O", 0.7824, 0.1345, 0.1274], ["O", 0.7556, 0.711, 0.5515], ["O", 0.6124, 0.0204, 0.5432], ["O", 0.6217, 0.9491, 0.8414], ["O", 0.11, 0.3361, 0.9809], ["B", 0.3278, 0.8516, 0.2333], ["B", 0.0665, 0.9137, 0.1593], ["Al", 0.0106, 0.9821, 0.6159], ["O", 0.8171, 0.5044, 0.0478], ["B", 0.2334, 0.9188, 0.0661], ["O", 0.6646, 0.7886, 0.9046], ["Al", 0.0042, 0.6846, 0.9528], ["B", 0.1869, 0.9327, 0.8684], ["B", 0.2245, 0.6634, 0.9145], ["O", 0.9399, 0.6824, 0.0882], ["O", 0.3266, 0.6112, 0.929], ["O", 0.5143, 0.9676, 0.1845], ["B", 0.8878, 0.1639, 0.1149], ["B", 0.5669, 0.0251, 0.1179], ["O", 0.8526, 0.6144, 0.2684], ["O", 0.2447, 0.9459, 0.7799], ["B", 0.0424, 0.3493, 0.8942], ["O", 0.1877, 0.3369, 0.5071], ["B", 0.653, 0.6888, 0.9147], ["O", 0.4432, 0.4766, 0.911], ["B", 0.2599, 0.4135, 0.5209], ["O", 0.3343, 0.4096, 0.6044], ["Al", 0.4426, 0.5937, 0.8341], ["B", 0.6134, 0.8489, 0.8322], ["O", 0.9987, 0.9527, 0.2337], ["O", 0.8947, 0.0719, 0.3307], ["B", 0.7422, 0.1471, 0.8796], ["B", 0.4256, 0.6978, 0.5023], ["O", 0.7298, 0.8822, 0.5384], ["O", 0.9121, 0.8108, 0.5469], ["O", 0.0784, 0.3827, 0.8012]]}, "run_times": ["r²SCAN and HSE06 on the channel in our DFT code, 2 runs (3 to 12 atoms): 22 to 28 s each on 16 vCPUs (AMD EPYC, Intel Xeon).", "melt, quench and vibrations of the glass with PET-MAD, 6 runs (130 atoms): 1,109 to 1,446 s each on 4 vCPUs (Intel Xeon).", "r²SCAN relaxation of the glass in our DFT code, 6 runs (130 atoms): 233 to 2,054 s each on 16 vCPUs (AMD EPYC, Intel Xeon).", "levels of the glass in our DFT code, once with HSE06 and twice with dielectric-dependent PBE0, 6 runs (130 atoms): 219 to 491 s each on 16 vCPUs (AMD EPYC, Intel Xeon).", "melt and quench of the film with PET-MAD, 16 runs (157 atoms): 1,131 to 3,409 s each on 4 vCPUs (AMD EPYC, Intel Xeon).", "relaxation of the sheet on the film with PET-MAD and D3, 16 runs (193 atoms): 766 to 889 s each on 4 vCPUs (AMD EPYC).", "r²SCAN+rVV10 relaxation of the stack in our DFT code, 16 runs (193 atoms): 57 to 166 s each on 16 vCPUs (AMD EPYC, Intel Xeon)."]}